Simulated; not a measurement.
{"formula": "Ba4AgTa3O12", "space_group": "Im-3m", "property": "effective masses", "method": {"name": "r²SCAN without spin–orbit coupling or phonons, as the bare bands' conductivity masses, averaged over each edge's carriers at 300 K", "program": "The DFT code and BoltzTraP2 26.3.1"}, "notes": ["The distance to the next band is the least at one k-point, among the states within 0.1 eV of the edge.", "Spin–orbit coupling on its heavy atoms can change the masses markedly.", "The calculated cell is nearly 4 copies of a smaller one. That folds the bands, so the next band can be the same one, brought from another wavevector.", "The remaining notes are on the crystal's structure and ground state.", "r²SCAN puts Cu's and Ag's filled d levels too high, so such a compound's gap is typically 0.8 to 1.5 eV too narrow, and can close.", "With spin–orbit coupling a gap in r²SCAN is usually too narrow, so it needn't be nearer the real one than the gap without."], "caution": "Some of these results are doubtful; see the notes after them.", "structure": {"cell": {"a": 8.354}, "sites": [["Ag", "2a", 0, 0, 0], ["Ba", "8c", 0.25, 0.25, 0.25], ["Ta", "6b", 0, 0.5, 0.5], ["O", "12d", 0.25, 0, 0.5], ["O", "12e", 0.275, 0, 0]], "relaxed_in": "r²SCAN", "starting_structure": "a calculated one from the Alexandria database"}, "values": {"electron_mass_mₑ": 2.3, "electron_density_of_states_mass_mₑ": 4.7, "effective_density_of_conduction_states_at_300_K_per_cm3": 2.6e+20, "distance_to_the_next_conduction_band_eV": 0.0, "hole_mass_mₑ": 0.87, "hole_density_of_states_mass_mₑ": 5.9, "effective_density_of_valence_states_at_300_K_per_cm3": 3.6e+20, "distance_to_the_next_valence_band_eV": 0.0}, "ground_state": {"method": "r²SCAN", "program": "dft", "energy_above_hull_meV_per_atom": 82, "magnetic_order": "none"}, "notes_on_the_results": {"notes": ["Three bands meet at the conduction bottom, to within 5 meV.", "The gap of these bands, 1.18 eV, is well under HSE06's with spin–orbit coupling, 2.21, so their edges may be other states than the real ones, or have other shapes."], "on_the_method": {"known_error": "These bands' gap is far from HSE06's, which our tests don't cover, and a light band's mass can then be off by a factor of two or more."}}, "run_times": {"this_property": ["r²SCAN single point with band energies (20 atoms, 32 k-points, bands at 16 k-points): 10 s on 4 vCPUs (AMD EPYC).", "r²SCAN single point with band energies, 5 runs (20 atoms, 32 k-points): from 12 s (bands at 89 k-points) to 44 s (bands at 320 k-points) on 16 vCPUs (AMD EPYC), summing to 1.9 min.", "BoltzTraP2, band interpolation and Boltzmann transport (20 atoms, 5 bands, 383 irreducible k-points): 11 s on 4 vCPUs (AMD EPYC).", "Together these used 32 vCPU-minutes."]}}